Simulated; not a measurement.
{"formula": "CH6BeCl3P", "space_group": "Pc", "property": "relaxed structure and formation energy", "method": {"name": "r²SCAN+rVV10", "program": "dft", "known_error": "On molecular and organic crystals with hydrogen in our tests, none with a Hubbard U, it put 14 formation energies 0.1 eV per atom below their measured enthalpies, and made volumes 5% too small, on average. Its competing phases and elements may have used any of our builds. Put on one zero, their energies agreed within 0.13 meV per atom in nine of ten, but about one magnetic run in fifty ended in another state."}, "notes": ["The hull is built from a list of measured and predicted phases of these elements, in the same method. Most of those were relaxed by a learned potential and then loosely by DFT, which in a few left the potential's cell as it was.", "The formation energy leaves out zero-point energy, which matters with so much hydrogen.", "The groups are judged by their atoms' distances, and leave out bonds to metals.", "A label such as Be1 counts that element's sites, in the structure's order.", "Our list of phases has no other structure of this formula, so none was compared.", "The gap in r²SCAN+rVV10 is typically 20 to 30% too narrow, by our tests."], "structure": {"cell": {"a": 7.474, "b": 5.645, "c": 16.651, "beta": 110.14}, "sites": [["Be", "2a", 0, 0.1747, 0], ["Be", "2a", 0.2564, 0.3239, 0.6281], ["C", "2a", 0.4789, 0.0546, 0.338], ["C", "2a", 0.784, 0.3142, 0.2011], ["P", "2a", 0.4892, 0.1049, 0.4452], ["P", "2a", 0.8608, 0.4424, 0.7725], ["H", "2a", 0.0203, 0.4976, 0.3428], ["H", "2a", 0.3315, 0.0266, 0.2971], ["H", "2a", 0.3788, 0.3027, 0.4479], ["H", "2a", 0.4181, 0.0877, 0.977], ["H", "2a", 0.534, 0.2098, 0.3156], ["H", "2a", 0.5632, 0.1013, 0.8372], ["H", "2a", 0.6577, 0.3658, 0.1478], ["H", "2a", 0.6752, 0.1522, 0.4989], ["H", "2a", 0.7182, 0.3823, 0.8052], ["H", "2a", 0.7497, 0.167, 0.2355], ["H", "2a", 0.898, 0.2639, 0.1778], ["H", "2a", 0.9037, 0.2447, 0.7327], ["Cl", "2a", 0.0053, 0.0017, 0.3965], ["Cl", "2a", 0.0324, 0.076, 0.5965], ["Cl", "2a", 0.2243, 0.4147, 0.033], ["Cl", "2a", 0.2577, 0.4725, 0.7353], ["Cl", "2a", 0.4964, 0.1615, 0.6358], ["Cl", "2a", 0.7618, 0.3563, 0.9826]], "relaxed_in": "r²SCAN+rVV10", "before_relaxation": {"source": "a calculated one from the Alexandria database", "space_group": "P1", "cell": {"a": 5.753, "b": 7.922, "c": 16.497, "alpha": 94.01, "beta": 91.7, "gamma": 91.27}, "sites": [["Be", "1a", 0, 0, 0], ["Be", "1a", 0.0987, 0.628, 0.3754], ["Be", "1a", 0.503, 0.1055, 0.8677], ["Be", "1a", 0.6111, 0.5109, 0.5029], ["C", "1a", 0.1412, 0.5687, 0.7985], ["C", "1a", 0.4575, 0.1057, 0.31], ["C", "1a", 0.7322, 0.5778, 0.1418], ["C", "1a", 0.8778, 0.1195, 0.6435], ["P", "1a", 0.3501, 0.9827, 0.221], ["P", "1a", 0.3634, 0.5818, 0.7254], ["P", "1a", 0.7048, 0.5103, 0.0358], ["P", "1a", 0.8995, 0.0363, 0.5401], ["H", "1a", 0.0515, 0.1248, 0.6732], ["H", "1a", 0.0741, 0.9151, 0.5339], ["H", "1a", 0.1043, 0.6967, 0.8239], ["H", "1a", 0.1344, 0.0394, 0.1914], ["H", "1a", 0.203, 0.49, 0.8465], ["H", "1a", 0.2906, 0.6773, 0.6613], ["H", "1a", 0.3255, 0.8089, 0.2347], ["H", "1a", 0.3389, 0.0883, 0.3597], ["H", "1a", 0.4121, 0.42, 0.6903], ["H", "1a", 0.4655, 0.24, 0.2975], ["H", "1a", 0.508, 0.999, 0.1578], ["H", "1a", 0.5328, 0.3815, 0.0229], ["H", "1a", 0.5582, 0.5851, 0.1673], ["H", "1a", 0.5686, 0.6554, 0.7606], ["H", "1a", 0.6308, 0.0613, 0.3264], ["H", "1a", 0.6366, 0.6455, 0.9901], ["H", "1a", 0.693, 0.9557, 0.5089], ["H", "1a", 0.7631, 0.0365, 0.676], ["H", "1a", 0.8035, 0.2456, 0.6435], ["H", "1a", 0.8234, 0.701, 0.1486], ["H", "1a", 0.8339, 0.4856, 0.1735], ["H", "1a", 0.9124, 0.4481, 0.0048], ["H", "1a", 0.9594, 0.1649, 0.4893], ["H", "1a", 0.9847, 0.5091, 0.7685], ["Cl", "1a", 0.1532, 0.7897, 0.0313], ["Cl", "1a", 0.2361, 0.5214, 0.2757], ["Cl", "1a", 0.2464, 0.1647, 0.9542], ["Cl", "1a", 0.36, 0.9942, 0.7663], ["Cl", "1a", 0.3631, 0.6843, 0.4661], ["Cl", "1a", 0.4507, 0.2935, 0.5248], ["Cl", "1a", 0.6549, 0.3288, 0.8516], ["Cl", "1a", 0.7423, 0.932, 0.9104], ["Cl", "1a", 0.7773, 0.6252, 0.6014], ["Cl", "1a", 0.8497, 0.4549, 0.4122], ["Cl", "1a", 0.8572, 0.1314, 0.0936], ["Cl", "1a", 0.9562, 0.8502, 0.3563]]}}, "values": {"formation_energy_eV_per_atom": -0.683, "energy_above_hull_meV_per_atom": 0, "cohesive_energy_eV_per_atom": 3.44, "band_gap_eV": 5.81, "gap_is_direct": false, "least_direct_gap_eV": 5.87, "density_g_per_cm3": 1.66, "volume_Å3_per_atom": 13.74, "magnetic_order": "none", "covalent_groups_of_non_metals_per_formula_unit": {"CH6P": 1}, "dimensions_of_bonding": 1, "is_polar": true, "nearest_neighbours_Å": {"C–H": 1.09, "P–H": 1.39, "Be–Cl": 1.97}, "neighbours": {"Be1 and Be2": "4 Cl at 1.97 to 2.12 Å [BeCl₄ tetrahedron, angles 104 to 115°]", "C1 and C2": "3 H at 1.09 Å and 1 P at 1.78 Å", "P1 and P2": "3 H at 1.39 to 1.40 Å and 1 C at 1.78 Å", "H1, H3, H4, H8, H9 and H12": "1 P at 1.39 to 1.40 Å", "H2, H5, H6, H7, H10 and H11": "1 C at 1.09 Å", "Cl1, Cl4, Cl5 and Cl6": "1 Be at 1.97 to 2.00 Å", "Cl2 and Cl3": "2 Be at 2.08 to 2.12 Å (121 to 122° apart)"}, "shortest_distances_of_other_pairs_Å": {"Be–Be": 3.65}, "lowest_mixture_of_other_formulas": [{"formula": "PH4Cl", "space_group": "P4/nmm", "share_of_atoms": 0.375, "formation_energy_eV_per_atom": -0.321, "structure_is_by_analogy": true}, {"formula": "C4H12PCl", "space_group": "P6_3mc", "share_of_atoms": 0.375, "formation_energy_eV_per_atom": -0.318, "structure_is_by_analogy": true}, {"formula": "BeCl2", "space_group": "I4_1/acd", "share_of_atoms": 0.25, "formation_energy_eV_per_atom": -1.707, "structure_is_from": "the Materials Project"}], "energy_above_that_mixture_meV_per_atom": -17}, "notes_on_the_results": {"notes": ["DFT reaches this structure both by itself and after a learned potential has taken the relaxation's first steps. No distortion of lower symmetry was looked for, except any that an order of spins or orbitals brings, so the crystal may be unstable against one.", "The crystal's relaxation began in space group P1 with 48 atoms in the primitive cell, and ended within 0.03 Å of the higher symmetry of space group Pc.", "Through its 4 Cl, each Be shares corners with 2 Be (Be–Cl–Be 121 to 122°). That count leaves out C and P.", "The strongest bonds, judged by their lengths, form chains and separate CH₆P groups, and the shortest contact between those is H–H at 2.14 Å. That joins two of one kind of part, and not parts of different kinds. Between atoms other than H it is P–Cl at 3.17 Å.", "The formation energy is relative to hcp Be, graphite, black P (measured enthalpies usually start from red P or else from white P, which lies higher), H₂ molecules and Cl₂ molecules.", "No moments survive from a start with parallel spins.", "The band gap is indirect, from a point near k = (0.24, 0.5, −0.66) to Γ. The least direct gap lies at Γ. Here k is in the reciprocal axes of the conventional cell."]}, "run_times": {"relaxation_and_ground_state": ["The learned potential PET-MAD, first guess at the structure, which DFT may not use (48 atoms): 34 s on 4 vCPUs (AMD EPYC).", "r²SCAN+rVV10 single point, 2 runs (48 atoms, spin-polarised): 23 s (12 k-points) and 25 s (18 k-points) on 16 vCPUs (Intel Xeon).", "r²SCAN+rVV10 relaxation, 5 runs (48 atoms): from 18 s (18 k-points, 2 steps) to 2.2 min (18 k-points, 16 steps) on 16 vCPUs (Intel Xeon), summing to 4.8 min.", "r²SCAN+rVV10 single point with band energies, 3 runs (48 atoms, 18 k-points): from 29 s (bands at 61 k-points) to 41 s (bands at 22 k-points) on 16 vCPUs (Intel Xeon), summing to 1.7 min.", "Together these used 2.0 vCPU-hours."]}}